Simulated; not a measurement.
{"formula": "CaBiO(CO3)F", "space_group": "Pcca", "property": "point defect", "of": {"defect": "F vacancy"}, "method": {"name": "HSE06 supercell at one k-point, with the atoms held where r²SCAN left them after a search in PBEsol, and corrected for its size", "program": "VASP 6.6.1, with our DFT code for the band gap and the permittivities, and pydefect 0.10.1 for the correction", "known_error": "Seven anion vacancies' levels were 0.5 eV from measured ones on average."}, "notes": ["A shallow level's depth isn't the hybrid's own, since the model takes its mass and permittivity from the study in r²SCAN. In such a compound of Bi, HSE06's gap may be too wide as well as too narrow, and the levels' depths err with it.", "The remaining notes are on the crystal's structure and ground state.", "With spin–orbit coupling a gap in r²SCAN is usually too narrow, so it needn't be nearer the real one than the gap without."], "caution": "Some of these results are doubtful; see the notes after them.", "values": {"host_band_gap_eV": 4.04, "stable_charges": [1, 0], "transition_levels": [{"charges": "+1/0", "above_valence_band_eV": 4.04, "below_conduction_band_eV": 0.0, "kind": "shallow donor"}]}, "structure": {"cell": {"a": 5.354, "b": 13.591, "c": 5.359}, "sites": [["Ca", "4c", 0, 0.4006, 0.25], ["Bi", "4c", 0, 0.0945, 0.25], ["C", "4c", 0, 0.7439, 0.25], ["O", "4c", 0, 0.8406, 0.25], ["O", "4d", 0.25, 0, 0.0027], ["O", "8f", 0.1482, 0.3007, 0.8973], ["F", "4e", 0.25, 0.5, 0.0125]], "relaxed_in": "r²SCAN", "starting_structure": "a measured one from the Crystallography Open Database"}, "ground_state": {"method": "r²SCAN", "program": "our DFT code", "energy_above_hull_meV_per_atom": 0, "magnetic_order": "none"}, "notes_on_the_results": {"notes": ["The perfect crystal gains by a distortion that a defect or a carrier set off in another calculation, so it is probably unstable at 0 K, and these numbers are for the undistorted form.", "Charges from +1 to −1 were calculated, in a supercell of 128 atoms whose images lie 10.7 Å apart. There, at one mean-value k-point, away from Γ, VASP relaxed five defect structures with PBEsol, and then, with r²SCAN, the best at each charge that the defect held. A relaxation stops, often at its first step in the second functional, once it is predicted to gain under 4 meV more in the first or 8 meV in the second, and that gain is counted. One that runs out of steps may have up to 50 meV left. The size correction (after Kumagai and Oba) uses a static permittivity taken as 11 to over 200 by axis. In our DFT code's perturbation theory with r²SCAN a polar vibration is imaginary, at 50i cm⁻¹, so the crystal has no static permittivity of its own, and that vibration is taken as real and very soft.", "VASP then ran HSE06 on two of the defect's structures and on the perfect cell, with the atoms held. Those are the states that were stable in r²SCAN or might become so, and the hybrid hasn't tested any other charge. The valence-band top is the perfect cell's highest level, moved by r²SCAN's step from its k-point to the true top, and the gap of 4.0 eV is HSE06's by our DFT code. These values leave out spin–orbit coupling, which narrows the ground state's gap by 0.42 eV.", "As the Fermi level rises through the gap, the defect's charge goes from +1 to 0. (+1/0) is shallow: no deeper state of its electron was found, and a hydrogen-like model with a calculated band mass of 0.51 free-electron masses binds it by under 0.01 eV. No negative state was found to be stable in the gap.", "Counting from the valence-band top, the study from r²SCAN's energies, in the same gap, has (+1/0) shallow, under 0.01 eV from the conduction-band bottom by a hydrogen-like model.", "At a charge of +1, its 4 nearest Ca (at first 2.29 to 2.36 Å away) move about 0.2 Å outwards, and its 4 nearest F (at first 2.68 Å away) move about 0.2 Å inwards.", "In HSE06 some of the charge is in a band at a charge of 0, so that state is left out.", "These further numbers aren't settled. A state at a charge of 0 isn't counted, since some of the charge is in a band. If it is counted, then by HSE06's own states, at +1 and 0, (+1/0) lies 0.31 eV inside the conduction band. The energy of so spread an electron depends on the cell. At its one k-point, the perfect crystal's lowest empty level lies 0.34 eV above the conduction-band bottom, and the electron gains up to 0.08 eV by exchange with itself.", "The remaining notes are on the crystal's structure and ground state.", "Without spin–orbit coupling, a wide gap in r²SCAN of an oxide of Bi is typically within about 10% of the measured edge of absorption."]}, "run_times": {"this_property": ["Our DFT code, r²SCAN single point (32 atoms, 36 k-points): 18 s on 4 vCPUs (AMD EPYC).", "Our DFT code, r²SCAN single point (32 atoms, 100 k-points): 11 s on 16 vCPUs (AMD EPYC).", "Our DFT code, HSE06 single point with band energies (32 atoms, 36 k-points, bands at 1 k-point): 4.5 min on 16 vCPUs (AMD EPYC).", "Our DFT code, r²SCAN single point with band energies (32 atoms, 64 k-points, bands at 4 k-points): 11 s on 16 vCPUs (AMD EPYC).", "Our DFT code, r²SCAN DFPT Γ-point phonons, permittivity and Born charges with their ground state (32 atoms, 36 k-points, further k-points of its own for the field's response): 2.8 min on 16 vCPUs (AMD EPYC).", "pydefect, finite-size charge corrections, 6 runs: 4 to 6 s each on 4 vCPUs (AMD EPYC), summing to 28 s.", "Its runs, timed or not, include those on the perfect crystal, and the semilocal search for the defect's structures."]}}